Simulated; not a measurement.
{"formula": "Cu3AuF8", "space_group": "P-1", "property": "magnetic ground state among collinear orders", "method": {"name": "r²SCAN", "program": "dft", "known_error": "On insulators without a U in our tests, it told rightly whether a magnet has a net moment or is an antiferromagnet in 124 of 135, missed measured ordered moments by 0.4 μB on average, and gave an order to 9 of 22 that really have none. Its competing phases and elements may have used any of our builds. Put on one zero, their energies agreed within 0.13 meV per atom in nine of ten, but about one magnetic run in fifty ended in another state."}, "notes": ["The moments are spins alone, and a site's is that within a sphere whose radius is about 0.4 of its atom's shortest bond.", "A label such as Cu1 counts that element's sites, in the structure's order.", "The values with spin–orbit coupling rest on a further run, with no atom moved and the spins started along c. All the others leave it out.", "With spin–orbit coupling a gap in r²SCAN is usually too narrow, so it needn't be nearer the real one than the gap without."], "caution": "Some of these results are doubtful; see the notes after them.", "structure": {"cell": {"a": 5.421, "b": 5.345, "c": 6.018, "alpha": 105.42, "beta": 88.33, "gamma": 106.92}, "sites": [["Cu", "1a", 0, 0, 0], ["Cu", "2i", 0.2624, 0.5321, 0.844], ["Au", "1f", -0.5, 0, 0.5], ["F", "2i", 0.164, 0.7741, 0.1053], ["F", "2i", 0.2164, 0.7715, 0.6786], ["F", "2i", 0.3009, 0.2849, 0.5689], ["F", "2i", 0.3062, 0.2942, 0.0273]], "relaxed_in": "r²SCAN", "starting_structure": "a calculated one from the Alexandria database"}, "values": {"magnetic_order": "antiferromagnetic", "kind_of_order_is_decided_in_this_method": true, "net_moment_μB_per_formula_unit": 0.0, "site_moments_μB": {"Cu1": [0.75, -0.75], "Cu2": [0.72, -0.72], "Au": [0.51, -0.51]}, "with_spin_orbit": {"sizes_of_spin_moments_μB": {"Cu": 0.73, "Au": 0.49}}, "without_it_on_the_same_k_points": {"sizes_of_spin_moments_μB": {"Cu": 0.73, "Au": 0.51}}, "list_of_orders": [{"order": "the ground state's order (spins opposed in all of the Cu1–Cu2 pairs at 3.15 Å, none of the Cu2–Cu2 pairs at 3.35 Å, all at 3.38 Å, all of the Au–Cu2 pairs at 3.59 Å, none of the Au–Cu1 pairs at 3.99 Å and none of the Cu1–Cu2 pairs at 4.03 Å)", "energy_meV_per_magnetic_atom": -0.7}, {"order": "Au opposed to Cu (spins opposed in none of the Cu1–Cu2 pairs at 3.15 Å, none of the Cu2–Cu2 pairs at 3.35 Å, none at 3.38 Å, all of the Au–Cu2 pairs at 3.59 Å, all of the Au–Cu1 pairs at 3.99 Å and none of the Cu1–Cu2 pairs at 4.03 Å)", "energy_meV_per_magnetic_atom": 0}, {"order": "spins opposed in none of the Cu1–Cu2 pairs at 3.15 Å, none of the Cu2–Cu2 pairs at 3.35 Å, all at 3.38 Å, all of the Au–Cu2 pairs at 3.59 Å, all of the Au–Cu1 pairs at 3.99 Å and all of the Cu1–Cu2 pairs at 4.03 Å", "energy_meV_per_magnetic_atom": 1.6}]}, "ground_state": {"method": "r²SCAN", "program": "dft", "energy_above_hull_meV_per_atom": 63}, "notes_on_the_results": {"notes": ["By their coarse meshes of k-points, the list's energies can be several meV off.", "The crystal's relaxation moved far from the starting structure.", "Spins are opposed in all of the Cu1–Cu2 pairs at 3.15 Å and in none of the Cu2–Cu2 pairs at 3.35 Å. The pairs that F bridges at over 140° are Cu–F–Cu at 4.03 Å (145°), all parallel.", "This is the lowest state found from 25 collinear starts. The list's distances and energies, per Cu or Au atom, are from rougher runs with fewer k-points, on the structure relaxed from parallel spins. With the full k-points, and relaxed only where that promised a gain, this state lies 0.5 meV per Cu or Au atom below the state that parallel spins led to. Relaxing this order promised next to no gain, so its structure is the one to which the parallel start relaxed. Some spins of a parallel start turned over by themselves, so there is no relaxed parallel state to compare with. The list leaves out further states, from +1.8 up.", "The ground state's band edges weren't searched for again with spin–orbit coupling, so its gap with that may be too wide.", "Without a U, the gap in r²SCAN of a compound with moments on an open d shell can be several times too narrow."]}}